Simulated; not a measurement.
{"formula": "C12H18Cl2N2PdS", "space_group": "P-1", "property": "refractive index and optical absorption", "method": {"name": "r²SCAN+rVV10 by independent particles, moved to HSE06's gap, without excitons, local fields, phonons or spin–orbit coupling", "program": "dft", "known_error": "In our tests on three crystals of molecules or rare-gas atoms the refractive index was 6 to 9% too high, partly because their relaxed cells are denser than the measured ones."}, "notes": ["If this gap lies between the filled and the empty d levels of Pd, excitations within that shell can absorb light far below it.", "The onsets rest on HSE06's gap, which is too narrow in such crystals, and leave out excitons, which lower a real edge and so take back much of that error, or reverse it. In our two tests, that gap lay 0.3 and 0.4 eV above the measured edge of absorption.", "Coordinates of k are in the reciprocal axes of the conventional cell.", "The remaining notes are on the crystal's structure and ground state.", "In a crystal of molecules, the gap in r²SCAN+rVV10 was typically 35 to 45% narrower than by G₀W₀ in our tests."], "structure": {"cell": {"a": 7.924, "b": 8.323, "c": 11.28, "alpha": 93.62, "beta": 101.94, "gamma": 100.07}, "sites": [["N", "2i", 0.2322, 0.3748, 0.1833], ["N", "2i", 0.2643, 0.0118, 0.4085], ["H", "2i", 0.0937, 0.2467, 0.7576], ["H", "2i", 0.0929, 0.352, 0.5555], ["H", "2i", 0.1191, 0.58, 0.1476], ["H", "2i", 0.1478, 0.7817, 0.6241], ["H", "2i", 0.1581, 0.4741, 0.018], ["H", "2i", 0.2028, 0.4947, 0.3426], ["H", "2i", 0.2942, 0.2559, 0.0337], ["H", "2i", 0.3109, 0.3267, 0.3657], ["H", "2i", 0.3708, 0.0142, 0.5914], ["H", "2i", 0.3607, 0.7428, 0.0758], ["H", "2i", 0.3869, 0.7742, 0.2964], ["H", "2i", 0.4016, 0.2272, 0.7289], ["H", "2i", 0.4172, 0.138, 0.2843], ["H", "2i", 0.4184, 0.5118, 0.6798], ["H", "2i", 0.435, 0.0508, 0.1402], ["H", "2i", 0.4822, 0.3517, 0.1453], ["H", "2i", 0.4794, 0.5842, 0.0859], ["H", "2i", 0.4848, 0.4023, 0.565], ["Pd", "2i", 0.0095, 0.7879, 0.8359], ["C", "2i", 0.0047, 0.8088, 0.3225], ["C", "2i", 0.0067, 0.7512, 0.4355], ["C", "2i", 0.1395, 0.8243, 0.5346], ["C", "2i", 0.1374, 0.9389, 0.3153], ["C", "2i", 0.2137, 0.5197, 0.1132], ["C", "2i", 0.2647, 0.9542, 0.5166], ["C", "2i", 0.3025, 0.4338, 0.3152], ["C", "2i", 0.3491, 0.2799, 0.1316], ["C", "2i", 0.36, 0.1214, 0.1867], ["C", "2i", 0.3873, 0.6396, 0.1275], ["C", "2i", 0.4683, 0.6969, 0.2616], ["C", "2i", 0.4788, 0.5526, 0.3383], ["S", "2i", 0.1386, 1.0035, 0.1655], ["Cl", "2i", 0.1664, 0.5809, 0.8048], ["Cl", "2i", 0.2631, 0.986, 0.8701]], "relaxed_in": "r²SCAN+rVV10", "starting_structure": "a measured one from the Crystallography Open Database"}, "values": {"refractive_index_at_long_wavelengths": 1.8, "electronic_permittivity": 3.24, "refractive_index_at_589_nm": 1.85, "refractive_index_at_589_nm_by_polarisation": {"at 39° from c": 1.76, "at 43° from a": 1.86, "at 41° from b": 1.92}, "birefringence_at_long_wavelengths": 0.139, "birefringence_at_589_nm": 0.163, "abbe_number": 21, "onset_of_direct_absorption_at_1_per_μm_eV": 3.63, "onset_above_band_gap_eV": 0.11, "onset_of_direct_absorption_at_10_per_μm_eV": 3.67, "direct_absorption_at_589_nm_per_μm": 0, "efficiency_of_an_ideal_solar_cell_0.5_μm_thick_by_direct_absorption_percent": 0.8}, "ground_state": {"method": "r²SCAN+rVV10", "program": "dft", "energy_above_hull_meV_per_atom": 198, "magnetic_order": "none"}, "notes_on_the_results": {"notes": ["Every transition is moved up by 1.19 eV, which makes the least direct gap 3.61 eV, as in HSE06. The band gap in HSE06 is 3.52 eV, and without phonons nothing is absorbed between the two.", "The transition across r²SCAN+rVV10's least direct gap, at the zone-boundary point k = (0, 0, 0.5), is forbidden or nearly so: its Kane energy 2|p|²/m is under 0.01 eV. The first transition at that point whose mean Kane energy is 1 eV or more lies 1.48 eV higher. But absorption is strong just above that gap, so the transition across the least direct gap doesn't describe the edge.", "Some polarisation reaches 1 per μm at 3.62 eV, and at 3.91 eV all of them do, a spread of 0.29 eV. The first polarisation lies at 29° from b and the last at 29° from b, 58° apart.", "Up to 11 eV, the mean ε₂, smoothed by 0.1 eV, has 6 peaks, of which the lowest in energy and the most prominent are 0.81 at 3.7 eV, 3.0 at 5.2 eV, 2.1 at 5.9 eV and 2.4 at 7.5 eV."]}, "run_times": {"this_property": ["HSE06 single point with band energies (72 atoms, 12 k-points, bands at 6 k-points): 48 s on 32 vCPUs (Intel Xeon).", "r²SCAN+rVV10 single point with independent-particle optics (72 atoms, 24 k-points, 297 bands, k·p interpolation between the k-points): 26 s on 16 vCPUs (AMD EPYC).", "r²SCAN+rVV10 single point with independent-particle optics (72 atoms, 24 k-points, 1 k-point for the optics, 103 empty bands): 39 s on 16 vCPUs (Intel Xeon).", "Together these used 43 vCPU-minutes."]}}